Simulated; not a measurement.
{"formula": "HfMoCo4", "space_group": "F-43m", "property": "optical response and colour of a metal", "method": {"name": "r²SCAN", "program": "dft", "known_error": "In our tests on 21 metals, its reflectance near 633 nm missed the measured one by 4 percentage points in the median, but by 19 to 28 in copper, TiN and AuAl₂, and in an earlier test by 38 in VN."}, "notes": ["The spectrum is that of independent particles, without local fields or spin–orbit coupling. The free electrons' damping isn't calculated, but taken as 0.1 eV. The transitions between bands are smeared by 0.1 eV, and their lifetimes, which would smooth peaks and dips, are left out.", "A reflectance is a flat surface's at normal incidence, and the colour is that of its mirror reflection in daylight. They and ε are means over polarisations. The film is free-standing and has that mean ε, and the sunlight is AM1.5G. The sphere is far smaller than the wavelength, and a value for a range is a mean over photon energy. The dip is the lowest clear local minimum from 390 to 750 nm, and its place is only rough.", "These are the figures of the magnetic order that is given, and can change much with that order. The plasma energy and colour can be far off if the moments are false.", "The lowest plasmon is taken as the first energy at which ε₁ rises through zero with an ε₂ under 2, or under 5 if that zero is sharp. The strongest peak of energy loss can lie far higher. Over 8 eV ε₁ often grazes zero, so the plasmon can be many eV wide, and another zero could have counted. Its energy hasn't been tested against measurement.", "The remaining notes are on the crystal's structure and ground state.", "r²SCAN puts the magnetic metals Cr, Fe and Co too low in energy beside many of their compounds, so one that has been made can seem unstable, most of all where that element is among its competing phases.", "r²SCAN can give a metal moments that are too large, or that the real one lacks, and can choose the wrong order."], "values": {"unscreened_plasma_energy_of_free_electrons_eV": 2.61, "lowest_plasmon_eV": 9.4, "interband_onset_eV": null, "reflectance_percent": {"450 nm": 59, "550 nm": 58, "633 nm": 61, "650 nm": 61}, "permittivity_at_633_nm": {"ε1": -2.5, "ε2": 29}, "dip_in_reflectance": {"wavelength_nm": 520, "reflectance_percent": 56}, "interband_ε2": {"0.5 eV": 66, "0.75 eV": 80, "1 eV": 86, "1.25 eV": 53, "1.5 eV": 36, "2 eV": 29, "3 eV": 26, "5 eV": 7.5}, "plasmonic_quality_−ε1/ε2_at_633_nm": 0.09, "colour_CIELAB": {"L*": 81, "a*": 3, "b*": 0, "C*": 3}, "sunlight_absorbed_by_an_opaque_piece_percent": 35, "daylight_through_a_10_nm_film_percent": 17, "absorption_of_a_small_sphere_in_water_um2_per_um3": {"400 to 700 nm": 10, "700 to 1350 nm": 3.3}, "mean_interband_ε2_from_800_to_2500_nm": 68}, "structure": {"cell": {"a": 6.8}, "sites": [["Hf", "4a", 0, 0, 0], ["Mo", "4c", 0.25, 0.25, 0.25], ["Co", "16e", 0.6247, 0.6247, 0.6247]], "relaxed_in": "r²SCAN", "starting_structure": "a calculated one from the Alexandria database"}, "ground_state": {"method": "r²SCAN", "program": "dft", "energy_above_hull_meV_per_atom": 93, "magnetic_order": "ferromagnetic"}, "notes_on_the_results": {"notes": ["The mean ε₁ first rises through zero at 0.25 eV, but with an ε₂ of 106 that is too damped to count as a plasmon. The lowest zero that is sharp, or has little loss, is the plasmon at 9.40 eV.", "Up to 8 eV, the mean ε₂ of the transitions between bands has a local peak of 93 at 0.9 eV. It is already over 1 at 0.3 eV, the lowest energy that is looked at, so no onset is given. A clear window, in which it stays under 1 just above the plasmon, is looked for only where the plasmon lies under 5 eV.", "The absorption of a small sphere of it in water has no strong, clear peak between 0.5 and 5 eV, but rises to 71 μm² per μm³ by 5 eV. The sphere's plasmon needs ε₁ near −3.5 and a small ε₂."]}, "run_times": {"this_property": ["r²SCAN single point with independent-particle optics (6 atoms, 10×10×10 k-mesh, 114 bands, k·p interpolation between the k-points, spin-polarised): 1.9 min on 4 vCPUs (Intel Xeon)."]}}